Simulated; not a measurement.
{"formula": "RbK2Mn2F7", "space_group": "I4/mmm", "property": "altermagnetism and spin splitting", "method": {"name": "r²SCAN+U (U = 1.7 eV on Mn)", "program": "dft", "known_error": "Its classing of a given order agreed with a second analysis for all 137 antiferromagnets in our tests, so it is as sure as the calculated order and structure."}, "notes": ["The remaining notes are on the crystal's structure and ground state.", "In our tests on five chlorides and bromides, the gap in r²SCAN with a U was up to 1.5 eV too narrow. We have tested no fluoride, whose gap may be several eV too narrow.", "r²SCAN+U can choose the wrong magnetic order, or give one to a crystal that really has none."], "values": {"is_altermagnet": false, "largest_spin_moment_within_a_sphere_μB": 4.22}, "structure": {"cell": {"a": 4.213, "c": 21.635}, "sites": [["Rb", "2a", 0, 0, 0], ["K", "4e", 0, 0, 0.1855], ["Mn", "4e", 0, 0, 0.4008], ["F", "2b", 0, 0, 0.5], ["F", "4e", 0, 0, 0.3044], ["F", "8g", 0, 0.5, 0.0986]], "relaxed_in": "r²SCAN+U (U = 1.7 eV on Mn)", "starting_structure": "a calculated one from the Materials Project"}, "ground_state": {"method": "r²SCAN+U", "program": "dft", "energy_above_hull_meV_per_atom": 0, "magnetic_order": "antiferromagnetic"}, "notes_on_the_results": {"notes": ["In the calculated order, spins are opposed in all of the Mn–Mn pairs at 4.21 Å and in all at 4.29 Å. The real crystal's pattern can be another.", "It isn't an altermagnet, since a translation takes one spin's atoms to the other's, which makes the two spins' bands the same at every k-point. None of the orders that were searched is one."]}}